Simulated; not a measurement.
{"formula": "LaIrSn2", "space_group": "Immm", "property": "Mössbauer parameters", "of": {"nucleus": "119Sn"}, "method": {"name": "r²SCAN", "program": "dft", "known_error": "In our tests its isomer shifts missed 27 measured ones by 0.12 mm/s on average, and its splittings were typically a quarter off, and too large for tin(II)."}, "notes": ["The parameters are for atoms at rest. Velocities are for the γ ray of 23.87 keV. The splitting has the sign of eQVzz, for the excited level's tabulated quadrupole moment Q of −132 mb (Stone, IAEA, INDC(NDS)-0833, 2021). A site's number counts its element's sites in the structure's order.", "The isomer shift is against CaSnO₃ or SnO₂, from the density at the nucleus by a straight line that is fitted to the measured shifts of 27 sites. How well it ranks similar crystals hasn't been tested.", "Spin–orbit coupling is left out, which can move the gradients at and beside Ir and Sn. In our tests it moved some heavy elements' by next to nothing, and Bi's in Bi₂Se₃ by over half."], "structure": {"cell": {"a": 4.682, "b": 9.68, "c": 17.301}, "sites": [["La", "4g", 0, 0.235, 0], ["La", "4i", 0, 0, 0.209], ["Ir", "8l", 0, 0.2502, 0.3535], ["Sn", "4i", 0, 0, 0.4164], ["Sn", "4j", 0.5, 0, 0.081], ["Sn", "8l", 0, 0.339, 0.1984]], "relaxed_in": "r²SCAN", "starting_structure": "a calculated one from the Alexandria database"}, "values": {"sites": {"Sn1": {"isomer_shift_mm_per_s": 1.99, "quadrupole_splitting_mm_per_s": 1.94, "Vzz_1e21_V_per_m2": -22.6, "asymmetry": 0.47, "Vzz_axis": "along b"}, "Sn2": {"isomer_shift_mm_per_s": 1.76, "quadrupole_splitting_mm_per_s": 0.91, "Vzz_1e21_V_per_m2": -10.2, "asymmetry": 0.68, "Vzz_axis": "along b"}, "Sn3": {"isomer_shift_mm_per_s": 1.8, "quadrupole_splitting_mm_per_s": -1.5, "Vzz_1e21_V_per_m2": 18.0, "asymmetry": 0.13, "Vzz_axis": "at 89° to its shortest bond (to Ir)"}}, "mean_isomer_shift_mm_per_s": 1.84}, "ground_state": {"method": "r²SCAN", "program": "dft", "energy_above_hull_meV_per_atom": 0, "magnetic_order": "none"}, "notes_on_the_results": {"notes": ["By Löwdin's projections, Sn1's valence shell holds 1.45 s and 2.71 p electrons, of which the p orbital along the axis of Vzz holds 1.03 electrons, and the two across it 0.84 each on average; Sn2's valence shell holds 1.34 s and 2.96 p electrons, of which the p orbital along the axis of Vzz holds 1.05 electrons, and the two across it 0.95 each on average; Sn3's valence shell holds 1.36 s and 2.69 p electrons, of which the p orbital along the axis of Vzz holds 0.79 electrons, and the two across it 0.95 each on average. These counts move charge from anions to cations, so they compare only between sites with like neighbours, and to about 0.03 electron. In our tests an imbalance of under 0.2 electron followed the gradient poorly. In a few test crystals an s electron was worth about +3.6 mm/s of shift, and a p electron −0.4."]}, "run_times": {"this_property": ["r²SCAN single point with electric field gradients, 2 runs (16 atoms): 14 s (225 k-points) and 28 s (540 k-points) on 16 vCPUs (AMD EPYC).", "r²SCAN single point (16 atoms, 225 k-points): 23 s on 16 vCPUs (AMD EPYC).", "Together these used 17 vCPU-minutes."]}}